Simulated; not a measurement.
{"formula": "Cu6MgO8", "space_group": "Fm-3m", "property": "surface energy and work function", "of": {"face": "(1 1 1)", "terminations": ["O, with 3 Cu at 0.40 Å beneath it as cut", "3 O, with Cu3Mg at 0.75 Å beneath it as cut"]}, "method": {"name": "r²SCAN on a slab", "program": "dft", "known_error": "In our r²SCAN tests on four faces of Fe and Ni, work functions were 0.25 to 1.0 eV too low, and Fe's mean surface energy matched measurement; other magnets' are untested."}, "notes": ["The slab was started in the crystal's magnetic order, and no other was tried at the face.", "The surface stress is rough: in our test on one face of a metal, it went from 0.8 to 1.9 N/m with the mesh and the thickness.", "The moments are sizes, for each element's outermost atoms, however deep those lie. Each is within a sphere whose radius is about 0.4 of its atom's shortest bond, so a change in that bond at the face changes the value by that alone.", "The cut breaks 8.6 Cu–O (1.87 Å) and 2.9 Mg–O (2.21 Å) bonds per nm², for the two new faces together.", "The slab's two sides differ, so its energy and stress are their means, and any pair of numbers is in the order of the terminations.", "The slab is bare and stoichiometric. A learned potential (PET-OMat) chose its cut and starting positions, from which r²SCAN relaxed it, with its middle held. A reconstruction may have been missed, and no other thickness was tried.", "The remaining notes are on the crystal's structure and ground state.", "Without a U, r²SCAN can turn an insulating oxide or halide with moments into a metal.", "r²SCAN can give a metal moments that are too large, or that the real one lacks, and can choose the wrong order."], "caution": "The crystal's structure or ground state is in some doubt; see the notes after the results.", "values": {"mean_surface_energy_J_per_m2": 0.79, "work_function_eV": [4.75, 6.31], "mean_tensile_surface_stress_averaged_over_directions_N_per_m": 2.0, "outer_atoms_move_out_from_slab_middle_A": [{"O": 0.15}, {"O": -0.19}], "moment_within_spheres_of_topmost_atoms_μB": [{"Cu": 0.48}, {"Cu": 0.07}], "their_moment_within_spheres_in_the_crystal_μB": [{"Cu": 0.36}, {"Cu": 0.39}]}, "structure": {"cell": {"a": 9}, "sites": [["Cu", "24d", 0, 0.25, 0.25], ["Mg", "4a", 0, 0, 0], ["O", "32f", 0.1411, 0.1411, 0.1411]], "relaxed_in": "r²SCAN", "starting_structure": "a calculated one, made by putting other elements into a structure from the Materials Project or the Crystallography Open Database and relaxing it with the learned potential PET-OMat", "slab": {"atoms": 30, "thickness_A": 10.4, "surface_cell": {"a": 6.33, "b": 6.36, "gamma": 60.2}}}, "ground_state": {"method": "r²SCAN", "program": "dft", "energy_above_hull_meV_per_atom": 16, "magnetic_order": "ferrimagnetic", "kind_of_order_is_decided_in_this_method": false}, "notes_on_the_results": {"notes": ["The remaining notes are on the crystal's structure and ground state.", "The magnetic order is undecided, since the lowest states are too close to rank with confidence.", "In its magnetic order, a distortion strains the crystal by up to 0.7% and shifts atoms by up to 0.03 Å, which is averaged out in the structure that is given."]}, "run_times": {"this_property": ["The learned potential PET-OMat, first guess at the structure, which DFT may not use (15 atoms): 10 s on 4 vCPUs (AMD EPYC).", "The learned potential PET-OMat, screening and relaxations of candidate slabs, 3 runs (at most 96 atoms): from 66 s (1 face) to 2.9 min (8 faces) on 16 vCPUs, summing to 5.2 min.", "r²SCAN relaxation in a fixed cell (30 atoms, 36 k-points, spin-polarised, cell with vacuum, 5 steps): 6 s on one H100 GPU.", "r²SCAN relaxation in a fixed cell, 3 runs (spin-polarised, cell with vacuum): from 3.6 min (60 atoms, 30 k-points, 6 steps) to 17 min (75 atoms, 18 k-points, 10 steps) on 16 vCPUs (AMD EPYC), summing to 28 min.", "r²SCAN single point, 4 runs (spin-polarised): from 3.4 min (15 atoms, 1,053 k-points) to 4.7 min (15 atoms, 1,152 k-points) on 4 vCPUs, summing to 16 min.", "r²SCAN single point, 3 runs (spin-polarised, cell with vacuum): from 3.3 min (60 atoms, 63 k-points) to 7.7 min (75 atoms, 36 k-points) on 16 vCPUs (AMD EPYC), summing to 18 min.", "Together these used 15 vCPU-hours and 6 s of an H100.", "These runs were for 4 cuts of its faces together."]}}